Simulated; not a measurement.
{"title": "H₂O breaking the Ge–Ge back bond of (*Ge)(*Si)(*SiH)Ge(OH), with a second H₂O as the proton's relay, on Si₀.₅Ge₀.₅(100)-(2×1), with one H on each dimer atom, at site 5", "sort": "cleavage of a back bond", "process": "chemical etching, by neutral molecules or atoms in a vacuum, with no ions, light or solvent", "equation": "(*Ge)(*Si)(*SiH)Ge(OH) + H₂O(g) + H₂O(g) → (*Si)(*SiH)Ge(OH)₂ + *GeH + H₂O(g)", "notation": "A star marks an atom that is bound to the rest of the solid, a dot a dangling bond, and (g) one molecule or atom in the gas.", "surface": "Si₀.₅Ge₀.₅(100)-(2×1), with one H on each dimer atom. On the reacting Ge atom, OH took the place of H.", "molecules": ["H₂O, water"], "series": [{"series": "A molecule breaks one of a surface atom's bonds (the etchant: H₂O; the surface: Si₀.₅Ge₀.₅(100)-(2×1), with one H on each dimer atom; the site: 5; the bond: to *Ge (a back bond); the atom's end groups: (OH); the atom's bonds to the solid: 3)", "what_changes": "the proton's relay", "here": "H₂O"}, {"series": "A molecule breaks one of a surface atom's bonds (the etchant: H₂O; the proton's relay: H₂O; the surface: Si₀.₅Ge₀.₅(100)-(2×1), with one H on each dimer atom; the site: 5; the atom's end groups: (OH); the atom's bonds to the solid: 3; the kind of bond: one to the solid)", "what_changes": "the bond", "here": "to *Ge (a back bond)"}, {"series": "A molecule breaks one of a surface atom's bonds (the etchant: H₂O; the proton's relay: H₂O; the atom's end groups: (OH); the atom's bonds to the solid: 3; the kind of bond: one to the solid)", "what_changes": "the surface and its site, and where an atom has unlike bonds the one that breaks", "here": "Si₀.₅Ge₀.₅(100)-(2×1), with one H on each dimer atom; site 5; (*Ge)(*Si)(*SiH)Ge(OH); bond to *Ge (a back bond)"}, {"series": "A molecule breaks one of a surface atom's bonds (the etchant: H₂O; the proton's relay: H₂O; the surface: Si₀.₅Ge₀.₅(100)-(2×1), with one H on each dimer atom; the site: 5; the atom's end groups at first: (OH); the kind of bond: one to the solid; the earlier steps' gas: H₂O)", "what_changes": "the number of earlier steps on that atom, and where an atom has unlike bonds the one that breaks", "here": "0, (*Ge)(*Si)(*SiH)Ge(OH), bond to *Ge (a back bond)"}], "method": {"slab": "The slab was cut from the bulk crystal, with 7 atomic layers and an H-capped back. The lowest 2 layers and their H are held. For this record DFT relaxed all but the 32 held atoms of the slab's 81 (Ge₂₈Si₂₈H₂₄O), in a periodic cell of 11.07 by 11.07 Å at 90° (1.22 nm²) that is 27.5 Å high. The cell's sides and the held atoms' places were set beforehand, with our DFT code, another plane-wave PAW code.", "dft": "Plane-wave PAW DFT in VASP 6.6.1, with a cutoff of 500 eV, a 2×2 mesh of k-points shifted from Γ by 0.5 and 0.5 of a step, Gaussian smearing of 0.01 eV and a dipole correction. Each gas is one molecule in a box, at the same cutoff. The PAW datasets are VASP's Ge_GW, Ge_d, H_GW, O_GW_new and Si, whose projectors are applied in real space on slabs. Of an element's two, the one with the d shell as valence is for its atoms in the bonds that the search named, those that leave, those bound to N, O or F before the step, and a gas's. Structures were converged on r²SCAN+rVV10's own forces, to 0.03 eV/Å unless a doubt says otherwise, by our optimiser, in which a learned potential only chooses the next point. Each energy is then a single point from a fresh start, with its total moment held at a whole number. Where a closed shell on a slab had orbitals that polarise easily, or a narrow gap, a start with opposed moments was tried too, and a triplet if that won, if the gap was narrow or, in r²SCAN+rVV10, if one atom had filled and empty levels close together. A molecule with a small gap was tried at other total moments. Other methods began from r²SCAN+rVV10's moments, and on a slab kept an open shell's total. The lowest state is given, and that search can miss a lower one. The values in HSE06-D3(BJ), rev-vdW-DF2 and RPBE are such single points on r²SCAN+rVV10's structures, and not those methods' own minima or saddles. RPBE has no dispersion term, so can put a state that dispersion binds, as it does a large adsorbed molecule, far too high. Short launches in RPBE start each run, seed its spins, and print the charges of r²SCAN+rVV10's orbitals, which they then hold still. Their energies and forces, of which VASP can warn, aren't used. HSE06's exact exchange is on VASP's coarser grid (PRECFOCK = Fast), which by an estimate puts about 1% of such cases off by 0.02 to 0.05 eV, or over 10% of a small value.", "search": "Paths were searched with the potential PET-MAD (PET-MAD-S 1.6, learned from r²SCAN without spin), with D3(BJ) added. From 1 choice of reacting atoms it relaxed 179 poses with the bonds half made, tried to climb from 26 of them to saddles, and drove the bonds from 16 other starts, and found 34 paths, repeats included. 4 of the lowest paths were then tried in DFT. The record gives one that runs downhill from the gas if there is one, and otherwise the lowest, preferring those without side reactions. Each saddle has a negative curvature in DFT, and was followed down on both sides. A lower path, or another reaction altogether, may exist. Any barrier between the gas and the path's start wasn't searched for in DFT. Beside those counts, a second search from 40 new starts, with another learned potential, offered DFT no further path. The lowest product was also sought by a second search, from new starts. Adsorbed forms were then sought again, by 236 relaxations on PET-MAD, this time also keeping those in which a proton passes to a base. DFT relaxed none of the new forms.", "clusters": "A value “on a cluster” is the slab's in HSE06-D3(BJ), plus the named method's less HSE06-D3(BJ)'s on H20Ge5O3Si4, which is cut from each structure around the reacting atoms, with H on its 12 cut bonds. A gas is its own cluster. Those runs are PySCF's, all-electron and scalar-relativistic (X2C), with density fitting and no counterpoise correction. The functionals are in x2c-TZVPPall with added diffuse functions, and the VV10 and rVV10 terms are evaluated on densities that were converged without them. Whatever the cluster leaves out, such as most of a molecule's binding by dispersion, stays the hybrid's. As a test of the cut, the change from r²SCAN+rVV10 to HSE06-D3(BJ) in the barrier differs by 0.00 eV between cluster and slab, or 0% of that value. In six steps of deposition, ωB97M-V's values on a cluster lay a mean 0.07 eV (6%) from its values on the whole slab in our DFT code, mostly binding more, and 0.19 eV (25%) for one adsorption.", "zero_point_terms": "They are harmonic, from the vibrations of 17 atoms at and around the reacting bonds, with all the others held. DFT's are from central differences of 0.03 Å, which soften the turning of an X–H, so that a free H₂'s or HF's reads up to about 200i cm⁻¹. "}, "known_errors": ["Where 17 saddles from the same search were set against experiments, mostly for small molecules on silicon and metals, r²SCAN+rVV10's energy from the gas was off by 0.38 eV on average (70% of their mean size), and too low in 16. Against seven measured activation energies of eliminations from silanes, halodisilanes and germanes in the gas, r²SCAN+rVV10 with zero-point terms was off by 0.18 eV on average (8%), and missed our mark on the changes between like reactions (0.28 eV off, or about 100% of their mean size). On those molecules ωB97M-V (7%) and CCSD(T) (5%) met our marks. The highest step of one atom's removal didn't predict the measured activation energies of eight whole etches of Si and SiO₂, and missed our mark. Three of those, all by halogens or their atoms, had a stage for which no path to a stable product was found, and the other five were off by 0.8 eV on average (about 80%). These checks, and any counts of repeated searches, are from calculations in our DFT code, another code. The quickest 26 of 28 steps that were searched afresh in both codes had the same sort of outcome, though in one a search found only a part of the path. Their r²SCAN+rVV10 barriers and other energies differed by a mean 0.018 eV (under 2%), and by at most 0.05 eV but for two reaction energies (0.13 and 0.28 eV), whose searches probably found different products. The other 2 weren't compared.", "In a random 44 steps with a whole barrier, a harder search from another seed moved that by a mean 0.04 eV (3%), and lowered no highest saddle by over 0.05 eV, but in two it found only a barrier 0.3 or 0.5 eV (5 or 48%) higher. Of eight with a partial or stray path, it lowered one by 1.05 eV (75% of those barriers' mean). Of 11 with no barrier, it gave a saddle in one. ", "Energies are electronic ones, extrapolated to no smearing, with no zero-point, thermal or entropy terms and no spin–orbit coupling. They hold for this slab and coverage, and the slab's size wasn't varied for this case.", "A lower adsorbed form may still lie nearby. "], "doubts": ["The alloy is one random arrangement, with each layer half Ge and every dimer Si–Ge, whereas Ge gathers at a real face."], "reacting_bonds": {"mechanism_searched": "The reacting Ge atom gains OH, and the Ge atom from which it parts gains H. The proton goes by way of a second H₂O, which takes it and gives up one of its own.", "site_and_mechanism": "by a relay", "bonds_to_form": ["Ge54–O82", "O85–H83", "Ge46–H86"], "bonds_to_break": ["O82–H83", "O85–H86", "Ge54–Ge46"]}, "outcome": "One saddle was found on the path.", "values": [{"quantity": "barrier", "definition": "The energy of the saddle less that of the adsorbed complex. The path itself starts 0.13 eV above the latter, and no barrier between those two was calculated.", "eV": {"r²SCAN+rVV10": 2.04, "HSE06-D3(BJ)": 2.21, "rev-vdW-DF2": 1.93, "RPBE": 2.09, "ωB97M-V on a cluster": 2.31}, "agreement": "The slab's 3 methods with dispersion span 0.28 eV, or 14% of r²SCAN+rVV10's value.", "zero_point_term_to_add_eV": {"r²SCAN+rVV10": -0.15}}, {"quantity": "saddle's energy from the gas", "definition": "The energy of the saddle less that of the reactants apart. It's negative where the saddle lies below the gas's level.", "eV": {"r²SCAN+rVV10": 1.01, "HSE06-D3(BJ)": 1.3, "rev-vdW-DF2": 1.02, "RPBE": 1.98, "ωB97M-V on a cluster": 1.4}, "agreement": "The slab's 3 methods with dispersion agree on the sign, and span 0.29 eV, or 29% of r²SCAN+rVV10's value. RPBE, without dispersion, has the same sign as r²SCAN+rVV10.", "zero_point_term_to_add_eV": {"r²SCAN+rVV10": 0.04}}, {"quantity": "reverse barrier", "definition": "The energy of the saddle less that of the path's end.", "eV": {"r²SCAN+rVV10": 1.0, "HSE06-D3(BJ)": 1.07, "rev-vdW-DF2": 0.89, "RPBE": 1.0, "ωB97M-V on a cluster": 1.29}, "agreement": "The slab's 3 methods with dispersion span 0.18 eV, or 18% of r²SCAN+rVV10's value.", "zero_point_term_to_add_eV": {"r²SCAN+rVV10": -0.05}}, {"quantity": "adsorption energy", "definition": "The energy of the adsorbed complex less that of the reactants apart. It's negative where the gas binds, before it reacts. Only places near the reacting sites were searched.", "eV": {"r²SCAN+rVV10": -1.03, "HSE06-D3(BJ)": -0.91, "rev-vdW-DF2": -0.91, "RPBE": -0.11, "ωB97M-V on a cluster": -0.92}, "agreement": "The slab's 3 methods with dispersion agree on the sign, and span 0.12 eV, or 12% of r²SCAN+rVV10's value. RPBE, without dispersion, has the same sign as r²SCAN+rVV10.", "zero_point_term_to_add_eV": {"r²SCAN+rVV10": 0.19}}, {"quantity": "reaction energy", "definition": "The energy of the products apart less that of the reactants apart. It's negative where the step releases energy. The surface after was relaxed from this path's end, and may not be in its lowest form.", "eV": {"r²SCAN+rVV10": 0.51, "HSE06-D3(BJ)": 0.68, "rev-vdW-DF2": 0.58, "RPBE": 1.01, "ωB97M-V on a cluster": 0.57}, "agreement": "The slab's 3 methods with dispersion agree on the sign, and span 0.17 eV, or 33% of r²SCAN+rVV10's value. RPBE, without dispersion, has the same sign as r²SCAN+rVV10.", "zero_point_term_to_add_eV": {"r²SCAN+rVV10": 0.01}}, {"quantity": "reaction energy before anything leaves", "definition": "The energy of the path's end less that of the reactants apart.", "eV": {"r²SCAN+rVV10": 0.01, "HSE06-D3(BJ)": 0.23, "rev-vdW-DF2": 0.13, "RPBE": 0.98, "ωB97M-V on a cluster": 0.11}, "agreement": "The slab's 3 methods with dispersion agree on the sign, and span 0.22 eV.", "zero_point_term_to_add_eV": {"r²SCAN+rVV10": 0.09}}, {"quantity": "desorption energy of what leaves", "definition": "The energy of the products apart less that of the path's end. It includes the surface's relaxation afterwards, and no barrier to it was searched for.", "eV": {"r²SCAN+rVV10": 0.51, "HSE06-D3(BJ)": 0.45, "rev-vdW-DF2": 0.45, "RPBE": 0.03, "ωB97M-V on a cluster": 0.46}, "agreement": "The slab's 3 methods with dispersion agree on the sign, and span 0.06 eV, or 12% of r²SCAN+rVV10's value.", "zero_point_term_to_add_eV": {"r²SCAN+rVV10": -0.08}}], "rate_constants": {"about": "log₁₀ of rates in s⁻¹ over one saddle at one site, by harmonic transition-state theory. Each takes its method's energies, and r²SCAN+rVV10's quantum vibrations of the atoms that the zero-point terms cover, with those under 50 cm⁻¹ raised to that. The spread is that of the methods with dispersion. It isn't the whole error, since tunnelling, other paths, anharmonic motion and the other atoms' entropy are left out. None is given where a barrier is too low for the theory, or from a molecule that the method binds by under 3kT. They haven't been checked against measurements, and aren't rates of growth or etching.", "tables": [{"of": "From the adsorbed complex over the saddle. The molecule can desorb instead, so this doesn't rank gases by how readily they react.", "rates": [{"celsius": 25, "log10_per_second": {"r²SCAN+rVV10": -20.3, "HSE06-D3(BJ)": -23.2, "rev-vdW-DF2": -18.6, "RPBE": null, "ωB97M-V on a cluster": -25.0}, "spread_in_decades": 6.4}, {"celsius": 250, "log10_per_second": {"r²SCAN+rVV10": -6.9, "HSE06-D3(BJ)": -8.5, "rev-vdW-DF2": -5.8, "RPBE": null, "ωB97M-V on a cluster": -9.5}, "spread_in_decades": 3.7}, {"celsius": 600, "log10_per_second": {"r²SCAN+rVV10": 0.3, "HSE06-D3(BJ)": -0.7, "rev-vdW-DF2": 0.9, "RPBE": null, "ωB97M-V on a cluster": -1.3}, "spread_in_decades": 2.2}]}, {"of": "Backwards from the path's end over the saddle. The molecule can desorb instead, so this doesn't rank gases by how readily they react.", "rates": [{"celsius": 25, "log10_per_second": {"r²SCAN+rVV10": -4.3, "HSE06-D3(BJ)": -5.4, "rev-vdW-DF2": -2.5, "RPBE": null, "ωB97M-V on a cluster": -9.1}, "spread_in_decades": 6.6}, {"celsius": 250, "log10_per_second": {"r²SCAN+rVV10": 2.5, "HSE06-D3(BJ)": 1.8, "rev-vdW-DF2": 3.5, "RPBE": null, "ωB97M-V on a cluster": -0.3}, "spread_in_decades": 3.8}, {"celsius": 600, "log10_per_second": {"r²SCAN+rVV10": 6.0, "HSE06-D3(BJ)": 5.6, "rev-vdW-DF2": 6.6, "RPBE": null, "ωB97M-V on a cluster": 4.4}, "spread_in_decades": 2.2}]}]}, "notes": ["A separate search over sites and conformers found no product of this equation alone that lies more than 0.05 eV below this path's."], "states": {"about": "All of these are r²SCAN+rVV10's, unless a key names another method. An atom's number is its place in the cell, and a bonded neighbour is any atom within about 1.3 times the sum of the covalent radii, which at a saddle can be a mere contact. Energies count from the surface before the step, with any arriving gas far away. An imaginary wavenumber is from DFT's curvature along a direction that the optimiser's model gave, so its size is roughly a lower limit. Stiff vibrations are the harmonic ones above 1300 cm⁻¹, of the atoms around the reacting bonds alone. A slab's gap and edges are those of the whole thin slab at its k-points, surface states and underside included, so they aren't the material's own. Those points omit Γ, so they can overstate even the slab's gap, and serve only to compare states. Where a molecule has no bound empty level, its LUMO is a state of its box. The dipole is the whole cell's, and is positive where its positive end is on top. Bader's charges are left out where their basins were doubtful, and on a slab with covalent bonds between like atoms, where their signs can mislead. Hirshfeld's are on another scale, and are usually several times smaller. ", "in_order": [{"state": "the surface before the step", "is": "a minimum", "lengths_Å": {"Ge54–Ge46": 2.45}, "stiff_vibrations_per_cm": [2151, 2153, 3792], "bonded_neighbours_Å": {"Ge46": "Si53 2.38, Ge38 2.44, Ge54 2.45, Ge33 2.45", "Ge54": "O80 1.81, Si43 2.40, Si55 2.47, Ge46 2.45"}, "hirshfeld_charges_e": {"Ge46": -0.02, "Ge54": 0.17}, "gap_eV": {"r²SCAN+rVV10": 1.65, "HSE06-D3(BJ)": 2.04}, "band_edges_from_the_vacuum_eV": {"r²SCAN+rVV10": {"highest_filled": -5.06, "lowest_empty": -3.41}, "HSE06-D3(BJ)": {"highest_filled": -5.28, "lowest_empty": -3.24}}, "dipole_e_Å": 0.0}, {"state": "the first arriving gas", "is": "a molecule of H₂O", "lengths_Å": {"O82–H83": 0.96}, "stiff_vibrations_per_cm": [1629, 3778, 3882], "bonded_neighbours_Å": {"O82": "H83 0.96, H84 0.96", "H83": "O82 0.96"}, "hirshfeld_charges_e": {"O82": -0.31, "H83": 0.15}, "homo_lumo_gap_eV": {"r²SCAN+rVV10": 7.19, "HSE06-D3(BJ)": 7.95}}, {"state": "the second arriving gas", "is": "a molecule of H₂O", "lengths_Å": {"O85–H86": 0.96}, "stiff_vibrations_per_cm": [1629, 3778, 3882], "bonded_neighbours_Å": {"O85": "H86 0.96, H87 0.96", "H86": "O85 0.96"}, "hirshfeld_charges_e": {"O85": -0.31, "H86": 0.15}, "homo_lumo_gap_eV": {"r²SCAN+rVV10": 7.19, "HSE06-D3(BJ)": 7.95}}, {"state": "the adsorbed complex", "is": "a minimum off the path, the lowest that was found with the gas whole, which may lie at another site", "energy_eV": -1.03, "lengths_Å": {"O85–H83": 2.77, "O82–H83": 0.99, "O85–H86": 0.97, "H83–O80": 1.77, "O85–H81": 1.87}, "bonded_neighbours_Å": {"O80": "H81 0.98, Ge54 1.82", "H81": "O80 0.98", "O82": "H84 0.96, H83 0.99", "H83": "O82 0.99", "O85": "H87 0.96, H86 0.97", "H86": "O85 0.97"}, "hirshfeld_charges_e": {"O80": -0.29, "H81": 0.11, "O82": -0.26, "H83": 0.1, "O85": -0.25, "H86": 0.12}, "gap_eV": {"r²SCAN+rVV10": 1.65, "HSE06-D3(BJ)": 2.04}, "dipole_e_Å": 0.13}, {"state": "the path's start", "is": "a minimum", "energy_eV": -0.9, "lengths_Å": {"Ge54–O82": 3.35, "O85–H83": 3.54, "Ge46–H86": 4.12, "O82–H83": 0.96, "O85–H86": 0.96, "Ge54–Ge46": 2.44}}, {"state": "the saddle", "is": "a saddle", "energy_eV": 1.01, "lengths_Å": {"Ge54–O82": 1.85, "O85–H83": 1.03, "Ge46–H86": 1.77, "O82–H83": 1.46, "O85–H86": 1.28, "Ge54–Ge46": 3.33}, "angles_deg": {"H83–O82–Ge54": 118, "Ge46–Ge54–O82": 77, "O82–H83–O85": 155, "H86–O85–H83": 90, "O85–H86–Ge46": 155, "Ge54–Ge46–H86": 62}, "imaginary_wavenumber_per_cm": 976, "stiff_vibrations_per_cm": [1382, 1561, 2142, 2157, 2574, 3608, 3715, 3767], "bonded_neighbours_Å": {"Ge46": "H86 1.77, Si53 2.39, Ge33 2.44, Ge38 2.45", "Ge54": "O80 1.84, O82 1.85, Si55 2.43, Si43 2.50", "O82": "H84 0.97, Ge54 1.85", "H83": "O85 1.03", "O85": "H87 0.97, H83 1.03", "H86": "Ge46 1.77"}, "hirshfeld_charges_e": {"Ge46": -0.06, "Ge54": 0.29, "O82": -0.25, "H83": 0.11, "O85": -0.17, "H86": 0.03}, "gap_eV": {"r²SCAN+rVV10": 1.54, "HSE06-D3(BJ)": 1.93}, "dipole_e_Å": 0.13}, {"state": "the path's end", "is": "a minimum", "energy_eV": 0.01, "lengths_Å": {"Ge54–O82": 1.82, "O85–H83": 0.98, "Ge46–H86": 1.54, "O82–H83": 1.77, "O85–H86": 3.01, "Ge54–Ge46": 3.58}, "stiff_vibrations_per_cm": [1659, 2069, 2145, 2198, 3453, 3747, 3773, 3804], "bonded_neighbours_Å": {"Ge46": "H86 1.54, Si53 2.37, Ge33 2.42, Ge38 2.42", "Ge54": "O82 1.82, O80 1.82, Si55 2.44, Si43 2.49", "O82": "H84 0.97, Ge54 1.82", "H83": "O85 0.98", "O85": "H87 0.96, H83 0.98", "H86": "Ge46 1.54"}, "hirshfeld_charges_e": {"Ge46": 0.05, "Ge54": 0.31, "O82": -0.27, "H83": 0.1, "O85": -0.29, "H86": -0.08}, "gap_eV": {"r²SCAN+rVV10": 1.75, "HSE06-D3(BJ)": 2.15}, "dipole_e_Å": 0.02}, {"state": "the surface after the step", "is": "a minimum", "lengths_Å": {"Ge54–O82": 1.8, "Ge46–H86": 1.53, "Ge54–Ge46": 3.57}, "stiff_vibrations_per_cm": [2089, 2145, 2183, 3754, 3781], "bonded_neighbours_Å": {"Ge46": "H86 1.53, Si53 2.37, Ge33 2.41, Ge38 2.42", "Ge54": "O82 1.80, O80 1.81, Si55 2.45, Si43 2.50", "O82": "H84 0.97, Ge54 1.80", "H86": "Ge46 1.53"}, "hirshfeld_charges_e": {"Ge46": 0.04, "Ge54": 0.31, "O82": -0.31, "H86": -0.07}, "gap_eV": {"r²SCAN+rVV10": 1.75, "HSE06-D3(BJ)": 2.15}, "band_edges_from_the_vacuum_eV": {"r²SCAN+rVV10": {"highest_filled": -5.18, "lowest_empty": -3.43}, "HSE06-D3(BJ)": {"highest_filled": -5.43, "lowest_empty": -3.28}}, "dipole_e_Å": -0.07}, {"state": "the leaving gas", "is": "a molecule of H₂O", "lengths_Å": {"O85–H83": 0.96}, "stiff_vibrations_per_cm": [1629, 3781, 3885], "bonded_neighbours_Å": {"H83": "O85 0.96", "O85": "H83 0.96, H87 0.96"}, "hirshfeld_charges_e": {"H83": 0.15, "O85": -0.31}, "homo_lumo_gap_eV": {"r²SCAN+rVV10": 7.19, "HSE06-D3(BJ)": 7.96}}]}, "structures": {"about": "Positions in Å of the reacting groups and the atoms that hold them, with the vacuum along +z. The minima and saddles are r²SCAN+rVV10's. The slab is periodic in its plane, so two bonded atoms may be printed a cell apart.", "the path's start": "Ge33 2.72 5.49 12.63; Ge38 -0.01 8.32 12.40; Si43 4.11 9.79 13.81; Ge46 1.28 6.95 13.97; Si53 -0.56 6.04 15.18; Ge54 2.26 8.90 15.05; Si55 0.49 10.62 15.09; O80 2.79 8.44 16.77; O82 0.11 8.31 17.55; H83 -0.09 7.44 17.92; H84 1.09 8.35 17.54; O85 2.67 5.65 16.59; H86 3.35 5.13 17.03; H87 2.89 6.58 16.78", "the saddle": "Ge33 2.65 5.47 12.55; Ge38 0.08 8.35 12.45; Si43 4.05 9.81 14.01; Ge46 1.39 6.98 14.00; Si53 -0.50 6.03 15.10; Ge54 2.29 9.66 15.76; Si55 0.27 10.85 15.11; O80 2.88 10.75 17.11; O82 2.10 8.35 17.06; H83 2.80 7.09 16.86; H84 2.25 8.85 17.88; O85 3.10 6.25 16.33; H86 2.61 6.76 15.26; H87 4.07 6.21 16.29", "the path's end": "Ge33 2.72 5.42 12.54; Ge38 0.01 8.34 12.37; Si43 4.08 9.82 14.00; Ge46 1.25 6.85 13.81; Si53 -0.52 6.05 15.16; Ge54 2.37 9.61 15.80; Si55 0.34 10.80 15.13; O80 2.93 10.58 17.23; O82 2.21 8.11 16.81; H83 2.55 6.39 16.56; H84 2.32 8.42 17.72; O85 2.69 5.44 16.38; H86 2.28 7.76 14.50; H87 3.50 5.22 16.86"}, "run_times": ["relaxations with the learned potential PET-MAD and D3(BJ) (81 atoms): 46 s on 8 vCPUs (AMD EPYC).", "search for the step's paths with the learned potential PET-MAD and D3(BJ) (87 atoms): 3,757 s on 16 vCPUs (AMD EPYC).", "starts for a second search with the learned potential PET-MAD and D3(BJ) (87 atoms): 300 s on 8 vCPUs (AMD EPYC).", "searches for saddles and their ends with a learned potential, and not DFT (87 atoms): 194 s on one shared H100.", "search for the lowest product with the learned potential PET-MAD and D3(BJ), 2 runs (84 to 87 atoms): 187 to 584 s each on 16 vCPUs (AMD EPYC, Intel Xeon).", "first guesses at the step's saddles with the learned potential PET-MAD and D3(BJ) (84 atoms): 256 s on 16 vCPUs (AMD EPYC).", "relaxations with a learned potential, and not DFT (84 atoms): 21 s on one shared H100.", "checks of the proposed structures with the learned potential PET-MAD and D3(BJ) (84 atoms): 15 s on 8 vCPUs (AMD EPYC).", "search for adsorbed complexes with the learned potential PET-MAD and D3(BJ), 2 runs (87 atoms): 594 to 716 s each on 16 vCPUs (AMD EPYC).", "single points of a molecule or a capped cluster in HSE06-D3(BJ), ωB97M-V, r²SCAN+rVV10, in a triple-zeta basis, in PySCF, 5 runs (26 to 32 atoms): 307 to 467 s each on 16 vCPUs (AMD EPYC, Intel Xeon).", "single points of a molecule or a capped cluster in HSE06-D3(BJ), ωB97M-V, r²SCAN+rVV10, in a triple-zeta basis, in PySCF, 2 runs (3 atoms): 8 to 12 s each on 8 vCPUs (AMD EPYC, Intel Xeon)."]}